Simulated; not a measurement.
{"formula": "Ba2Zn3Ga", "space_group": "Fmmm", "property": "plasma frequency and Fermi velocity", "method": {"name": "r²SCAN", "program": "The DFT code and BoltzTraP2 26.3.1", "known_error": "In our tests on 28 metals, its plasma frequencies missed the measured ones by 13% in the median and were mostly too high, most of all in the magnets Fe and FeSn, at 1.7 and 2.6 times the measured."}, "notes": ["BoltzTraP2 interpolated the bands from 5267 irreducible k-points. The sums over the Fermi surface are at 300 K, without spin–orbit coupling. The plasma frequency is Drude's, unscreened. All electrons are taken to have one mean free path λ, which isn't calculated. Correlations that make electrons heavier are left out."], "caution": "The crystal's structure or ground state is in some doubt; see the notes after the results.", "values": {"plasma_frequency_eV": 3.17, "rms_fermi_velocity_1e5_m_per_s": 3.38, "resistivity_times_mean_free_path_1e-16_ohm_m2": 20.7, "lowest_plasma_frequency_eV": 2.63, "highest_plasma_frequency_eV": 3.6, "resistivity_times_mean_free_path_along_best_axis_1e-16_ohm_m2": 17.1, "resistivity_times_mean_free_path_along_worst_axis_1e-16_ohm_m2": 23.7}, "structure": {"cell": {"a": 9.094, "b": 9.585, "c": 15.781}, "sites": [["Ba", "8f", 0.25, 0.25, 0.25], ["Ba", "8h", 0, 0.2335, 0], ["Zn", "8i", 0, 0, 0.1713], ["Zn", "16n", 0.2406, 0, 0.4161], ["Ga", "8i", 0, 0, 0.3358]], "relaxed_in": "r²SCAN", "starting_structure": "a calculated one from the Alexandria database"}, "ground_state": {"method": "r²SCAN", "program": "dft", "energy_above_hull_meV_per_atom": 47, "magnetic_order": "none"}, "notes_on_the_results": {"notes": ["The plasma frequency is 3.60 eV along a, 3.19 along c and 2.63 along b, with a root mean square of 3.17. On their own k-mesh, these sums have 0.96 states per eV and atom at the Fermi level.", "The resistivity times λ is 17.1 × 10⁻¹⁶ Ω m² along a, 22.5 along c and 23.7 along b, with a harmonic mean of 20.7.", "The remaining notes are on the crystal's structure and ground state.", "Another structure of this formula, one built by analogy with a form of Ca₂Zn₃Ga, in space group Cm, lies 17 meV per atom below the crystal."]}, "run_times": {"this_property": ["r²SCAN single point with band energies, 13 runs (12 atoms, 147 k-points): from 11 s (bands at 45 k-points) to 1.8 min (bands at 1,756 k-points) on 16 vCPUs, summing to 11 min.", "BoltzTraP2, band interpolation and Boltzmann transport, 5 runs (12 atoms, 8 bands): from 3 s (45 irreducible k-points) to 18 s (1,875 irreducible k-points) on 4 vCPUs (AMD EPYC), summing to 36 s.", "BoltzTraP2, band interpolation and Boltzmann transport (12 atoms, 8 bands, 5,267 irreducible k-points): 92 s on 32 vCPUs (AMD EPYC).", "Together these used 3.8 vCPU-hours."]}}